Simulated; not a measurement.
{"formula": "WC", "space_group": "P-6m2", "property": "relaxed structure and ground state", "method": {"name": "r²SCAN0", "program": "dft", "in_general": "The crystal is relaxed with density functional theory in a plane-wave PAW code, using r²SCAN0, a hybrid of r²SCAN with a quarter of exact exchange, with spin. DFT starts from a learned potential's guess (PET-MAD or PET-OMat) where that lies near the starting structure, and from the starting structure too where the guess goes far. A few collinear magnetic orders are tried wherever a moment survives, and the relaxation keeps the starting symmetry unless such an order lowers it. All this is at 0 K, for perfectly ordered crystals, without zero-point energy, spin–orbit coupling, a Hubbard U or long-range dispersion forces. Here r²SCAN relaxes each crystal first and searches its magnetic orders. r²SCAN0 then relaxes it again on a coarser k-mesh, and its energy is corrected to the usual mesh by the change that r²SCAN shows between the two. In HSE06, where we tested it, that leaves an error of about 2 meV per atom in an insulator, and up to 20 in a metal. Where both functionals give a crystal no moments and a gap of over 0.15 eV, and r²SCAN shows that the coarser mesh displaces its structure, that is corrected in the same way."}, "notes": ["r²SCAN0 began from r²SCAN's result, and ran on a coarser k-mesh. Its energy is corrected to the usual mesh by the change that r²SCAN shows between the two, which in a metal leaves it uncertain by 5 to 20 meV per atom."], "structure": {"cell": {"a": 2.894, "c": 2.822}, "sites": [["W", "1a", 0, 0, 0], ["C", "1d", "1/3", "2/3", 0.5]], "relaxed_in": "r²SCAN0", "starting_structure": "a measured one from the Crystallography Open Database", "before_relaxation": {"space_group": "P-6m2", "cell": {"a": 2.906, "c": 2.838}, "sites": [["W", "1a", 0, 0, 0], ["C", "1d", "1/3", "2/3", 0.5]]}}, "values": {"volume_Å3_per_atom": 10.24, "density_g_per_cm3": 15.89, "formation_energy_eV_per_atom": -0.18, "band_gap_eV": 0.0, "magnetic_order": "none"}, "measured": ["Measured at 300 K: a = 2.906 Å and c = 2.838 Å (Litasov et al., Journal of Applied Physics, 2010; COD 1501516). The relaxed volume is 1.4% smaller."], "notes_on_the_results": {"notes": ["Relaxed WC: space group P-6m2, 2 atoms in the primitive cell, 10.24 Å³ per atom, 15.89 g/cm³", "Neighbours: W has 6 C at 2.19 Å and 8 W (2 at 2.82 and 6 at 2.89 Å) [WC₆ trigonal prism]. C has 6 W at 2.19 Å.", "Formation energy: −0.180 eV per atom, from bcc W (space group Im-3m) and graphite (space group P6_3/mmc).", "Magnetism: no moments. No lower state with moments came from a search in r²SCAN, or from a start with high spins in r²SCAN0.", "r²SCAN had relaxed the crystal to 10.42 Å³ per atom.", "Band gap (r²SCAN0): none, so it is a metal."]}, "run_times": {"this_calculation": ["r²SCAN single point, 6 runs (2 atoms): from 2 s (15×15×15 k-mesh, light settings) to 10 s (15×15×15 k-mesh, spin-polarised, light settings) on 4 vCPUs (Intel Xeon), summing to 31 s.", "r²SCAN relaxation, 2 runs (2 atoms): 22 s (23×23×23 k-mesh, 4 steps) and 23 s (5,202 k-points, 6 steps) on 4 vCPUs (Intel Xeon).", "r²SCAN0 single point, 3 runs (2 atoms, 14×14×14 k-mesh): from 57 s to 8.6 min (spin-polarised) on 16 vCPUs (Intel Xeon), summing to 13 min.", "r²SCAN0 single point, with its SCF unconverged (2 atoms, 14×14×14 k-mesh, spin-polarised): 7.8 min on 16 vCPUs (Intel Xeon).", "r²SCAN0 relaxation (2 atoms, 14×14×14 k-mesh, 5 steps): 12 min on 16 vCPUs (Intel Xeon).", "Together these used 8.8 vCPU-hours."]}}